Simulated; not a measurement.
{"formula": "LiTaO3", "space_group": "Cmcm", "property": "orbital make-up of the electronic states", "method": {"name": "r²SCAN, with Löwdin's projections of the states", "program": "our DFT code", "known_error": "In our tests on 61 crystals, our DFT code and VASP agreed within 0.05 eV on a centre and 1 point on a share nine times in ten, but another choice of orbitals often changes a share by 10 to 60% of itself, and typically moves a centre by 0.1 eV, or by 0.3 for an early metal's d and 0.7 for a metal's p."}, "notes": ["Our DFT code projects the states on free atoms' orbitals, made orthogonal by Löwdin's method, and our own script averages over energy, so counts and shares are approximate.", "A shell's centre is the mean energy of the middle 80% of its filled states, over all its element's atoms, and its marks are the means around their 10% and 90% points. Its count includes its share of the bonds, so a formally empty shell has one too.", "What a shell has below the lowest energy that is counted, as in the 2s bands of N, O and F, is left out, so its count can be short.", "Energies are from the valence-band top, and states are counted down to −12 eV. A shell may have gaps between its marks, so its centre is a mean and needn't be a level. Weight in a distant band can pull a mark far out, and the centre too.", "The shares of the highest filled and the lowest empty state are means over any states that are degenerate with them. Those within 0.3 eV can differ, since a flatter band nearby can outweigh that state.", "The rest of the states lies in shells that aren't named, such as most elements' outer s, or in no orbital, as between the atoms. Most metals' empty p shells aren't projected on, so their neighbours' counts and shares take in part of that weight.", "These states are calculated without spin–orbit coupling, which would split Ta 5d.", "The remaining notes are on the crystal's structure and ground state.", "In a wide-gap oxide of Ti, V, Nb, Ta, Mo or W, the gap in r²SCAN is typically 0 to 15% below the measured edge of absorption, by our tests."], "values": {"filled_shells": {"Ta 5d": {"electrons_per_atom": 2.3, "centre_eV": -3.7, "lower_mark_eV": -5.1, "upper_mark_eV": -1.6}, "O 2p": {"electrons_per_atom": 5.0, "centre_eV": -2.24, "lower_mark_eV": -4.7, "upper_mark_eV": -0.5}}, "shares_within_0.3_eV_of_the_valence_band_top_percent": {"O 2p": 98, "Ta 5d": 1, "the rest": 1}, "shares_within_0.3_eV_of_the_conduction_band_bottom_percent": {"Ta 5d": 95, "O 2p": 4, "the rest": 1}, "shares_of_the_highest_filled_state_percent": {"O 2p": 99, "Ta 5d": 1, "the rest": 1}, "shares_of_the_lowest_empty_state_percent": {"Ta 5d": 97, "O 2p": 2}}, "structure": {"cell": {"a": 7.47, "b": 7.589, "c": 7.639}, "sites": [["Li", "4c", 0, 0.0142, 0.25], ["Li", "4c", 0, 0.4582, 0.25], ["Ta", "8d", 0.25, 0.25, 0], ["O", "8e", 0.3195, 0, 0], ["O", "8f", 0, 0.1841, 0.5613], ["O", "8g", 0.1832, 0.2344, 0.25]], "relaxed_in": "r²SCAN", "starting_structure": "a guess, made by putting other elements into another crystal's structure, and relaxing or resizing it with learned potentials"}, "ground_state": {"method": "r²SCAN", "program": "our DFT code", "energy_above_hull_meV_per_atom": 51, "magnetic_order": "none"}, "notes_on_the_results": {"notes": ["The remaining notes are on the crystal's structure and ground state.", "The crystal lies 51 meV per atom above another structure of this formula, a measured one (COD 2101846) in space group R3c."]}, "run_times": {"this_property": ["Our DFT code, r²SCAN single point with density of states (20 atoms, 100 k-points, 968-point k-mesh for the density of states): 34 s on 16 vCPUs (AMD EPYC)."]}}